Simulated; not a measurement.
{"formula": "Ni2AlP", "space_group": "P2_1/c", "property": "optical response and colour of a metal", "method": {"name": "r²SCAN", "program": "dft", "known_error": "In our tests on 21 metals, its reflectance near 633 nm missed the measured one by 4 percentage points in the median, but by 19 to 28 in copper, TiN and AuAl₂, and in an earlier test by 38 in VN."}, "notes": ["The spectrum is that of independent particles, without local fields or spin–orbit coupling. The free electrons' damping isn't calculated, but taken as 0.1 eV. The transitions between bands are smeared by 0.1 eV, and their lifetimes, which would smooth peaks and dips, are left out.", "A reflectance is a flat surface's at normal incidence, and the colour is that of its mirror reflection in daylight. They and ε are means over polarisations. The film is free-standing and has that mean ε, and the sunlight is AM1.5G. The sphere is far smaller than the wavelength, and a value for a range is a mean over photon energy.", "The lowest plasmon is taken as the first energy at which ε₁ rises through zero with an ε₂ under 2, or under 5 if that zero is sharp. The strongest peak of energy loss can lie far higher. Over 8 eV ε₁ often grazes zero, so the plasmon can be many eV wide, and another zero could have counted. Its energy hasn't been tested against measurement."], "values": {"unscreened_plasma_energy_of_free_electrons_eV": 3.82, "least_unscreened_plasma_energy_over_polarisations_eV": 3.47, "polarisation_of_plasmon_and_onset": "in the direction in which the crystal conducts best", "lowest_plasmon_eV": 20.61, "interband_onset_eV": null, "reflectance_percent": {"450 nm": 44, "550 nm": 50, "633 nm": 53, "650 nm": 53}, "permittivity_at_633_nm": {"ε1": 1.7, "ε2": 21}, "interband_ε2": {"0.5 eV": 43, "0.75 eV": 29, "1 eV": 24, "1.25 eV": 24, "1.5 eV": 22, "2 eV": 20, "3 eV": 13, "5 eV": 12}, "colour_CIELAB": {"L*": 76, "a*": 0, "b*": 6, "C*": 6}, "sunlight_absorbed_by_an_opaque_piece_percent": 47, "daylight_through_a_10_nm_film_percent": 26, "width_of_hyperbolic_range_eV": 0.0, "absorption_of_a_small_sphere_in_water_um2_per_um3": {"400 to 700 nm": 15, "700 to 1350 nm": 5.5}, "mean_interband_ε2_from_800_to_2500_nm": 26}, "structure": {"cell": {"a": 6.917, "b": 5.452, "c": 5.176, "beta": 90.87}, "sites": [["Ni", "4e", 0.0923, 0.1966, 0.4945], ["Ni", "4e", 0.3438, 0.6811, 0.0109], ["Al", "4e", 0.3802, 0.1237, 0.1852], ["P", "4e", 0.1368, 0.5657, 0.3178]], "relaxed_in": "r²SCAN", "starting_structure": "a calculated one from the Alexandria database"}, "ground_state": {"method": "r²SCAN", "program": "dft", "energy_above_hull_meV_per_atom": 48, "magnetic_order": "none"}, "notes_on_the_results": {"notes": ["The free electrons' plasma energy is 3.82 eV (4.3 nearly perpendicular to the ab plane, 3.7 along b and 3.5 at 3° from a). The plasmon is given for light polarised in the direction in which the crystal conducts best. That polarisation's ε₁ first rises through zero at 1.07 eV, but with an ε₂ of 19 that is too damped to count as a plasmon. The lowest zero that is sharp, or has little loss, is the plasmon at 20.61 eV.", "For light polarised in the direction in which the crystal conducts best, the ε₂ of the transitions between bands is already over 1 at 0.3 eV, the lowest energy that is looked at, so no onset is given. A clear window, in which it stays under 1 just above the plasmon, is looked for only where the plasmon lies under 5 eV.", "At 633 nm, by axis, ε is −4.5 + 22i at 14° from a, 3.3 + 18i at 15° from c and 6.2 + 22i along b. Depending on the polarisation, the reflectance runs from 49 to 59%, a contrast of 10 points.", "The absorption of a small sphere of it in water has no strong, clear peak between 0.5 and 5 eV, but rises to 40 μm² per μm³ by 5 eV. The sphere's plasmon needs ε₁ near −3.5 and a small ε₂.", "From 1.51 eV to 2.65 eV, ε₁ is negative for one polarisation and positive for another, and that is the widest of several such stretches. But to count as hyperbolic it has to be larger in size than ε₂ in both, and no such range is 0.05 eV wide. Within that stretch it comes nearest at 2.04 eV, where ε is −4.6 + 20i at 12° from a and 4.9 + 21i along b."]}, "run_times": {"this_property": ["r²SCAN single point with independent-particle optics (16 atoms, 280 k-points, 103 empty bands, k·p interpolation between the k-points): 37 min on 16 vCPUs (Intel Xeon)."]}}